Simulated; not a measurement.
{"formula": "Gd3(BO3)2F3", "space_group": "C2/c", "property": "lattice thermal conductivity", "of": {"temperature_K": 300}, "method": {"name": "the phonons' Boltzmann equation with three-phonon, four-phonon and isotope scattering but none by spins, and wave-like tunnelling between branches, on forces from r²SCAN", "program": "The DFT code, phono3py 4.13 and FourPhonon 1.3, with our own scripts for the force constants", "known_error": "In our test of r²SCAN near 300 K on 44 crystals that are bonded in three dimensions, it lay typically 13% above single crystals' measured values and 50% above polycrystals', and one in ten was off by a factor of 2. None of those was a metal or a magnet, or held hydrogen."}, "notes": ["The crystal is taken as perfectly ordered, and any mixing of its elements on one kind of site, as in a solid solution, would usually lower the conductivity, and greatly if their masses differ widely.", "The conductivity is a mean over directions, for the perfect lattice as it is at 0 K, whether or not that survives to this temperature.", "The force constants were fitted to the forces in 70 randomly displaced supercells, with Born charges found by perturbation theory with PBEsol, on the crystal as relaxed in that.", "The strongest bonds set the cubic forces' share, which says little of a loosely held atom.", "The carriers' medians are weighted by the heat that each mode carries, and that of the free path needn't be the product of the other two. These medians follow whichever modes still carry the heat, so more scattering can raise them.", "Branches are counted from the lowest at each wavevector.", "The phonons' mesh has 210 wavevectors, and a listed mode's share of the heat is that of all its equivalent wavevectors together. The modes nearest Γ also stand for the longer waves that the mesh misses, so their shares, and those of the lowest frequencies, depend on the mesh.", "Tunnelling between branches is in the conductivity, and is left out of the shares of the heat and of the medians.", "An element's sites are numbered in the order in which the structure lists them.", "The heat capacity and the diffusivity too are the vibrations' alone.", "Wavevectors q are in the reciprocal axes of the conventional cell.", "The remaining notes are on the crystal's structure and ground state.", "The gap in r²SCAN is typically 20 to 30% too narrow, by our tests.", "r²SCAN can choose the wrong magnetic order, or give one to a crystal that really has none."], "caution": "The crystal's structure or ground state is in some doubt; see the notes after the results.", "values": {"conductivity_W_per_m_K": 1.9, "conductivity_by_axis_W_per_m_K": {"a": 1.8, "b": 1.9, "c": 2.1}, "isotopically_pure_conductivity_W_per_m_K": 2.0, "conductivity_in_100_nm_grains_W_per_m_K": 1.6, "conductivity_by_axis_within_one_100_nm_grain_W_per_m_K": {"a": 1.6, "b": 1.5, "c": 1.8}, "frequency_below_which_heat_is_carried_in_100_nm_grains_cm-1": {"50%": 59, "90%": 285}, "percent_of_heat_by_the_lowest_three_branches_in_100_nm_grains": 67, "lattice_thermal_diffusivity_mm2_per_s": 0.76, "isochoric_heat_capacity_MJ_per_m3_K": 2.57, "heat_carriers": {"median_free_path_nm": 16, "median_speed_km_per_s": 2.7, "median_lifetime_ps": 5.6, "percent_of_heat_capacity_that_carries_half_the_heat": 0.5}, "frequency_below_which_heat_is_carried_cm-1": {"50%": 51, "90%": 235}, "percent_of_heat_by_frequency_cm-1": {"0 to 50": 45, "50 to 100": 34, "100 to 150": 7, "150 to 200": 3, "200 to 250": 2, "250 to 300": 2, "300 to 350": 2, "350 to 400": 2, "over 400": 4}, "percent_of_heat_by_branch": {"1": 20, "2": 30, "3": 24, "4": 1, "5": 2, "6": 1, "7 to 84": 22}, "modes_that_carry_the_most_heat": [{"branch": 3, "at": "q = (0, 1/7, 0)", "equivalent_wavevectors": 2, "frequency_cm-1": 42, "speed_km_per_s": 5.2, "lifetime_ps": 17, "percent_of_heat": 6.3}, {"branch": 2, "at": "q = (0, 1/7, 0)", "equivalent_wavevectors": 2, "frequency_cm-1": 24, "speed_km_per_s": 3.1, "lifetime_ps": 38, "percent_of_heat": 5.0}, {"branch": 3, "at": "q = (0, 0, 1/5)", "equivalent_wavevectors": 2, "frequency_cm-1": 51, "speed_km_per_s": 5.9, "lifetime_ps": 7.2, "percent_of_heat": 3.7}, {"branch": 3, "at": "q = (0, 1/7, 1/5)", "equivalent_wavevectors": 4, "frequency_cm-1": 65, "speed_km_per_s": 5.1, "lifetime_ps": 5.7, "percent_of_heat": 3.7}, {"branch": 3, "at": "q = (1/3, 0, 0)", "equivalent_wavevectors": 2, "frequency_cm-1": 45, "speed_km_per_s": 4.9, "lifetime_ps": 8.9, "percent_of_heat": 3.5}, {"branch": 2, "at": "q = (0, 0, 1/5)", "equivalent_wavevectors": 2, "frequency_cm-1": 25, "speed_km_per_s": 3.0, "lifetime_ps": 25, "percent_of_heat": 3.3}, {"branch": 2, "at": "q = (0, 1/7, 1/5)", "equivalent_wavevectors": 4, "frequency_cm-1": 33, "speed_km_per_s": 2.8, "lifetime_ps": 12, "percent_of_heat": 2.3}, {"branch": 1, "at": "q = (0, 0, 1/5)", "equivalent_wavevectors": 2, "frequency_cm-1": 23, "speed_km_per_s": 2.8, "lifetime_ps": 19, "percent_of_heat": 2.2}], "heat_capacity_weighted_anharmonic_linewidth_percent_of_frequency": 3.4, "cubic_forces_at_classical_thermal_displacements_percent_of_harmonic": 13, "four_phonon_percent_of_heat_carrying_phonons_scattering": 9, "tunnelling_percent_of_conductivity": 23}, "structure": {"cell": {"a": 12.733, "b": 6.203, "c": 8.271, "beta": 97.33}, "sites": [["Gd", "4e", 0, 0.0998, 0.25], ["Gd", "8f", 0.1771, 0.3944, 0.6785], ["B", "8f", 0.1801, 0.0926, 0.0219], ["O", "8f", 0.1496, 0.2295, 0.1373], ["O", "8f", 0.1482, 0.1055, 0.8573], ["O", "8f", 0.24, 0.4454, 0.4257], ["F", "4e", 0, 0.4792, 0.25], ["F", "8f", 0.052, 0.1783, 0.5388]], "relaxed_in": "r²SCAN", "starting_structure": "a calculated one from the Materials Project"}, "ground_state": {"method": "r²SCAN", "program": "dft", "energy_above_hull_meV_per_atom": 16, "magnetic_order": "ferrimagnetic", "kind_of_order_is_decided_in_this_method": false}, "notes_on_the_results": {"notes": ["The forces are those of the ferrimagnetic state that was calculated, at 0 K. Its spins then have less symmetry than the crystal, so the fit averages the force constants over their domains, and misses the harmonic forces by 0.4%. Heat that the spins carry is left out, and so is their scattering of phonons. That scattering would lower the lattice's part, above all where the spins are disordered. In our test at 300 K, MnF₂, MnO and MnTe, and NiO and Fe₂O₃ with a U, came out at 0.7 to 1.4 times their measured conductivities, but Cr₂O₃ at 3.4 times.", "The conductivity would be 8% higher without four-phonon scattering, and unchanged in the relaxation-time approximation.", "Our own correction for the longest sound waves, which phono3py's mesh samples poorly, gives 15% of the conductivity.", "The grains' walls are taken to scatter every phonon. The conductivity in grains includes 0.45 W/(m K) of tunnelling, which was calculated again with the walls' scattering added to the modes' widths. The values by axis within one grain include tunnelling.", "Tunnelling isn't calculated again for the mean values without four-phonon scattering and with one isotope of each element, but is held at 0.45 W/(m K).", "By the fitted force constants, the lowest optical mode at Γ is 77 cm⁻¹, moving the atoms mostly along b, with 94% of its kinetic energy on Gd (51% on Gd2 and 42% on Gd1); and the lowest mode of the waves that double the cell, at q = (0, 0, 1/2), is 55 cm⁻¹, moving the atoms mostly along a, with 78% of its kinetic energy on Gd (58% on Gd2 and 20% on Gd1) and 12% on O. A mode can be low because its atoms are heavy, so these shares needn't show which atom is held most loosely.", "A separate calculation of its harmonic spectrum, by frozen waves, found no imaginary mode at its own wavevectors.", "The remaining notes are on the crystal's structure and ground state.", "The magnetic order is undecided, since the lowest states are too close to rank with confidence."]}, "run_times": {"this_property": ["Drawing of randomly displaced supercells: 3 s on 4 vCPUs (AMD EPYC).", "r²SCAN single point, 74 runs (spin-polarised): from 19 s (84 atoms, 4 k-points) to 3.6 min (140 atoms, 4 k-points) on 16 vCPUs, summing to 59 min.", "PBEsol single point, 2 runs (28 atoms, spin-polarised): 9 s (30 k-points) and 31 s (120 k-points) on 16 vCPUs (AMD EPYC).", "PBEsol relaxation (28 atoms, 30 k-points, spin-polarised, 7 steps): 20 s on 16 vCPUs (AMD EPYC).", "PBEsol single point with band energies, 2 runs (28 atoms, 120 k-points, spin-polarised): 36 s (bands at 47 k-points) and 53 s (bands at 133 k-points) on 16 vCPUs (AMD EPYC).", "PBEsol DFPT permittivity and Born charges with their ground state (28 atoms, 30 k-points, further k-points of its own for the field's response, spin-polarised): 51 s on 16 vCPUs (AMD EPYC).", "phono3py and FourPhonon, phonon Boltzmann transport with three-phonon scattering and randomly sampled four-phonon processes, after a fit of force constants to given forces (28 atoms, 210 three-phonon q-points): 9.8 min on 16 vCPUs (AMD EPYC).", "Together these used 19 vCPU-hours."]}}